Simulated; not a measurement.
{"formula": "Ca4As3", "space_group": "Pbam", "property": "point defect", "of": {"defect": "S on As's site", "site": ["As", "8i", 0.1631, 0.1763, 0.2335]}, "method": {"name": "r²SCAN+rVV10 supercell at one k-point, searched from several starting structures in PBEsol, corrected for its size, and set against HSE06's band edges", "program": "VASP 6.6.1, with our DFT code for the band edges and the permittivity, and pydefect 0.10.1 for the correction"}, "notes": ["Charges from +1 to −1 were calculated, in a supercell of 56 atoms whose images lie 10.3 Å apart. There, at one mean-value k-point, away from Γ, VASP relaxed twelve defect structures with PBEsol, and then, with r²SCAN+rVV10, the best at each charge that the defect held. A relaxation stops, often at its first step in the second functional, once it is predicted to gain under 4 meV more in the first or 8 meV in the second, and that gain is counted. One that runs out of steps may have up to 50 meV left. The size correction (after Kumagai and Oba) uses a static permittivity of 18 to 24 by axis. Of three sites it is on the one that is lowest at a charge of +1, by 0.29 and 1.47 eV in PBEsol. Its other charges were started only there, and on another site its levels may differ. Of the five sites that As has, only three were calculated.", "Only the nearest neighbours are listed, so longer bonds may be left out."], "caution": "Some of these results are doubtful; see the notes after them.", "structure": {"cell": {"a": 11.48, "b": 12.018, "c": 10.346}, "sites": [["Ca", "4e", 0, 0, 0.1852], ["Ca", "4g", 0.1014, 0.2929, 0], ["Ca", "4g", 0.2261, 0.5766, 0], ["Ca", "4h", 0.1247, 0.1365, 0.5], ["Ca", "8i", 0.0938, 0.7357, 0.2725], ["Ca", "8i", 0.1762, 0.4338, 0.3235], ["As", "4f", 0, 0.5, 0.1218], ["As", "4g", 0.1394, 0.8571, 0], ["As", "4h", 0.0388, 0.5975, 0.5], ["As", "4h", 0.1354, 0.8864, 0.5], ["As", "8i", 0.1631, 0.1763, 0.2335]], "relaxed_in": "r²SCAN+rVV10", "starting_structure": "a measured one from the Crystallography Open Database"}, "values": {"host_band_gap_eV": 1.13, "stable_charges": [1, 0], "further_charges_may_be_stable": true, "transition_levels": [{"charges": "+1/0", "above_valence_band_eV": 0.85, "below_conduction_band_eV": 0.28, "kind": "electron localised at the defect"}], "formation_energy_with_fermi_level_at_valence_band_top_eV": {"+1": -0.09, "0": 0.76}, "formation_energy_with_fermi_level_in_mid_gap_eV": 0.47, "growth_for_these_energies": {"favours_the_defect": "most", "chemical_potentials_from_elements_at_0_K_eV": {"S": -3.6, "As": -1.4}, "in_equilibrium_with": ["solid Ca₃As₂ from our own calculations", "solid CaS from the Materials Project"]}, "unpaired_electrons": {"+1": 0, "0": 1}, "capture_of_a_carrier": {"charge_before": 0, "captures": "hole", "zero_phonon_line_eV": 0.85, "relaxation_energy_eV": 0.54, "mean_phonon_energy_meV": 22, "huang_rhys_factor": 24.2, "classical_barrier_to_nonradiative_capture_eV": 0.05, "emission_peak_if_radiative_eV": null, "emission_width_at_300_K_eV": null}}, "ground_state": {"method": "r²SCAN+rVV10", "program": "our DFT code", "energy_above_hull_meV_per_atom": 0, "magnetic_order": "none"}, "notes_on_the_results": {"notes": ["Aligned by the mean electrostatic potential, HSE06's valence-band top lies 0.19 eV below r²SCAN+rVV10's, and its conduction-band bottom 0.18 eV above r²SCAN+rVV10's, whose gap is 0.75 eV with the supercell's settings. Unless it is said below, a deep level stays put while those edges move, so its depth changes by that edge's shift.", "At the level (+1/0) the electron is localised on a bonded pair of As that were 2.54 Å apart. Its energy is taken from the orbital that it fills, in the distorted cell with that orbital empty, since r²SCAN would spread it out, and moves with the conduction-band bottom from r²SCAN to HSE06. It isn't known whether the defect can turn negative, since no starting structure put a second electron into the first one's distortion.", "At a charge of +1, it has 7 Ca at 2.81 to 3.35 Å, where As had 7 Ca at 2.83 to 3.24 Å. At a charge of 0 the defect has the localised electron. It is shared by two As that were already bonded, and hold 31% of its orbital each. Their bond lengthens from 2.54 to 2.92 Å. The first As's 8 bonds to Ca, of 3.01 to 3.44 Å, change by between −0.15 and +0.03 Å.", "At a charge of 0 the defect can capture a hole from the valence-band top, which frees 0.85 eV. The atoms then move, by 2.7 amu^½ Å in mass-weighted distance, and give 0.54 eV to phonons, so the emission peaks at 0.31 eV. Of that relaxation, 0.09 eV is the correction for the cell's size, mostly for the ions' polarisation beyond it. The motion and its forces are only those within the cell. By the forces that set off that motion, the phonons' mean energy is 22 meV, and so the Huang–Rhys factor is 24. That makes the band 0.26 eV wide at half its height in the cold, and 0.40 eV at 300 K. The two states' parabolas cross 0.05 eV up, which is the classical barrier to capture without light. Any error in HSE06's gap passes into these energies. Stiff modes rule the phonons' mean energy, so the Huang–Rhys factor is a lower bound. By these energies so much of what the capture frees goes to phonons that it would hardly give light, so its peak and width are only for information. In our tests in GaN, this method's emission peaks were 0.15 to 0.9 eV too low.", "At a charge of −1 the extra electrons spread widely from each of the search's usual starting structures that settled in PBEsol, whose conduction band lies too low. So four distorted starting structures were relaxed again at a k-point where that band lies 0.44 eV higher. None gave a settled structure with those electrons localised in the gap. A DX centre isn't ruled out.", "With the Fermi level less than 0.09 eV above the valence-band top its energy is below zero, so it would form until it had pushed the Fermi level back.", "The remaining notes are on the crystal's structure and ground state.", "An estimate puts this formula's other structure higher. It rests on a stored DFT result in ABINIT's r²SCAN, shifted by a fit to the scale of our DFT code's r²SCAN+rVV10. Only the shift depends on a structure that a learned potential relaxed.", "At its size, the gap in r²SCAN+rVV10 is typically 20 to 40% too narrow, by our tests, and can be under half the real one."], "on_the_method": {"known_error": "Twenty donors' levels were 0.15 eV from measured ones on average, but the seven deeper than 0.1 eV were 0.4 off and the worst 1.4; formation energies were 0.5 eV off for Schottky and Frenkel pairs, nearly all in halides, and a like calculation of neutral oxygen vacancies was 0.8 eV off."}}, "run_times": {"this_property": ["Our DFT code, r²SCAN single point (56 atoms, 8 k-points): 45 s on 4 vCPUs (AMD EPYC).", "Our DFT code, r²SCAN single point (56 atoms, 36 k-points): 40 s on 16 vCPUs (AMD EPYC).", "Our DFT code, r²SCAN single point with band energies, 2 runs (56 atoms, 3×3×3 k-mesh): 30 s (bands at 8 k-points) and 70 s (bands at 42 k-points) on 16 vCPUs (AMD EPYC).", "Our DFT code, r²SCAN single point with band energies (56 atoms, 3×3×3 k-mesh, bands at 4 k-points): 80 s on 4 vCPUs (Intel Xeon 6975P-C).", "Our DFT code, HSE06 single point with band energies (56 atoms, 4 k-points, bands at 1 k-point): 35 min on 32 vCPUs (Intel Xeon).", "Our DFT code, r²SCAN DFPT Γ-point phonons, permittivity and Born charges with their ground state (56 atoms, 3×3×3 k-mesh, further k-points of its own for the field's response): 28 s on one H100 GPU.", "pydefect, finite-size charge corrections, 16 runs: 2 to 4 s each on 4 vCPUs, summing to 41 s.", "Its runs, timed or not, include those on the perfect crystal, and any on an element, but not those behind its hull of competing phases."]}}